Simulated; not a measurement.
{"formula": "Sr2RhPdH6", "space_group": "I4/mmm", "property": "relaxed structure and formation energy", "method": {"name": "r²SCAN", "program": "dft", "known_error": "On compounds other than oxides and halides in our tests, it missed measured formation enthalpies by 0.06 eV per atom and volumes by 1.6% on average. Its competing phases and elements may have used any of our builds. Put on one zero, their energies agreed within 0.13 meV per atom in nine of ten, but about one magnetic run in fifty ended in another state."}, "notes": ["A learned potential took the relaxation's first steps, and DFT finished it. No distortion of lower symmetry was looked for, except any that an order of spins or orbitals brings, so the crystal may be unstable against one.", "The hull is built from a list of measured and predicted phases of these elements, in the same method. Most of those were relaxed by a learned potential and then loosely by DFT, which in a few left the potential's cell as it was.", "In our tests the cohesive energies of 22 transition metals missed by 0.4 eV per atom on average, and a compound carries its elements' errors in proportion.", "The states at the Fermi level are averaged over about 0.1 eV.", "The formation energy leaves out zero-point energy, which matters with so much hydrogen.", "A label such as H1 counts that element's sites, in the structure's order."], "values": {"formation_energy_eV_per_atom": -0.633, "energy_above_hull_meV_per_atom": 0, "cohesive_energy_eV_per_atom": 3.35, "band_gap_eV": 0.0, "states_at_fermi_level_per_eV_per_atom": 0.14, "unenhanced_sommerfeld_coefficient_mJ_per_K2_per_mol_of_atoms": 0.32, "density_g_per_cm3": 5.86, "volume_Å3_per_atom": 11.08, "magnetic_order": "none", "dimensions_of_bonding": 3, "is_polar": false, "nearest_neighbours_Å": {"Rh–H": 1.76, "Pd–H": 1.99, "Sr–H": 2.68}, "neighbours": {"Sr": "12 H (4 at 2.68 and 8 at 2.71 Å) [SrH₁₂ cuboctahedron]", "Rh": "6 H (2 at 1.76 and 4 at 1.79 Å) [RhH₆ octahedron]", "Pd": "6 H (4 at 1.99 and 2 at 2.13 Å) [PdH₆ octahedron]", "H1": "1 Rh at 1.76 Å, 1 Pd at 2.13 Å and 4 Sr at 2.68 Å", "H2": "1 Rh at 1.79 Å, 1 Pd at 1.99 Å and 4 Sr at 2.71 Å"}, "shortest_distances_of_other_pairs_Å": {"Sr–Rh": 3.3, "Sr–Pd": 3.3, "Sr–Sr": 3.78, "Rh–Pd": 3.78}, "lowest_mixture_of_other_formulas": [{"formula": "Sr3Rh2H12", "space_group": "P-3m1", "share_of_atoms": 0.85, "formation_energy_eV_per_atom": -0.607, "structure_is_by_analogy": true}, {"formula": "SrPd2", "space_group": "Fd-3m", "share_of_atoms": 0.15, "formation_energy_eV_per_atom": -0.661, "structure_is_from": "the Materials Project"}], "energy_above_that_mixture_meV_per_atom": -17}, "structure": {"cell": {"a": 5.342, "c": 7.763}, "sites": [["Sr", "4d", 0, 0.5, 0.25], ["Rh", "2a", 0, 0, 0], ["Pd", "2b", 0, 0, 0.5], ["H", "4e", 0, 0, 0.2261], ["H", "8h", 0.2364, 0.2364, 0]], "relaxed_in": "r²SCAN", "before_relaxation": {"source": "a calculated one from the Alexandria database", "space_group": "I4/mmm", "cell": {"a": 5.342, "c": 7.828}, "sites": [["Sr", "4d", 0, 0.5, 0.25], ["Rh", "2a", 0, 0, 0], ["Pd", "2b", 0, 0, 0.5], ["H", "4e", 0, 0, 0.2261], ["H", "8h", 0.2382, 0.2382, 0]]}}, "notes_on_the_results": {"notes": ["Through its 12 H, Sr shares faces with 6 Sr, 4 Rh and 4 Pd, and corners with 12 Sr. Through its 6 H, Rh shares faces with 8 Sr, and corners with 6 Pd. Through its 6 H, Pd shares faces with 8 Sr, and corners with 6 Rh.", "The formation energy is relative to fcc Sr (ferromagnetic in r²SCAN, unlike the real metal; the moments lower that metal by about 8 meV per Sr atom), fcc Rh, fcc Pd (ferromagnetic in r²SCAN, unlike the real metal; the moments lower that metal by about 10 meV per Pd atom) and H₂ molecules.", "No other structure of this formula was found to lie lower.", "No moments survive from a start with parallel spins. The first, coarse run had moments, which died in the relaxation."]}, "run_times": {"relaxation_and_ground_state": ["The learned potential PET-MAD, first guess at the structure, which DFT may not use (10 atoms): 14 s on 4 vCPUs (AMD EPYC).", "r²SCAN single point, 3 runs (10 atoms): from 4 s (7×7×7 k-mesh, light settings) to 7 s (75 k-points, spin-polarised) on 4 vCPUs, summing to 16 s.", "r²SCAN relaxation, 3 runs (10 atoms): from 5 s (9×9×9 k-mesh, 5 steps) to 10 s (7×7×7 k-mesh, spin-polarised, 6 steps) on 16 vCPUs, summing to 21 s.", "r²SCAN single point with band energies (10 atoms, 432 k-points, bands at 163 k-points): 17 s on 4 vCPUs (Intel Xeon).", "Together these used 8.7 vCPU-minutes."]}}